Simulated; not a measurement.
{"formula": "ZrSi2", "space_group": "Cmcm", "property": "dilute substitutional solute", "of": {"solute": "Zn"}, "method": {"name": "r²SCAN supercell, relaxed in a fixed cell and corrected for its strain", "program": "dft", "known_error": "In pure non-magnetic metals, plain r²SCAN missed 22 measured heats of solution by 0.13 eV on average and up to 0.5, 32 changes of volume by 0.6 Å³ and up to 3.8, with transition metals' the worst, and 18 bindings with a vacancy by 0.07 eV and up to 0.2, and all three heats at saturation were 0.3 to 0.7 eV too high; no compound was checked."}, "notes": ["One atom of Zn took the place of one of Si or Zr in a supercell of 54 atoms that repeats every 9.3 Å, and the atoms were relaxed in the fixed cell. Each of three unlike sites was calculated.", "No site between the atoms was calculated. Each relaxation kept its starting symmetry, so a lower form with less would have been missed. Zero-point motion and the entropy of vibrations are left out.", "An element's sites are numbered in the order in which the structure lists them."], "values": {"replaces": "Si", "site": ["Si", "4c", 0, 0.4483, 0.25], "heat_of_solution_from_its_element_eV": 0.07, "chemical_potential_of_the_replaced_atom_for_that_heat_from_its_element_eV": -0.01, "heat_of_solution_at_saturation_eV": 0.07, "change_of_volume_Å3_per_solute_atom": 1.2}, "structure": {"cell": {"a": 3.687, "b": 14.87, "c": 3.666}, "sites": [["Zr", "4c", 0, 0.1059, 0.25], ["Si", "4c", 0, 0.4483, 0.25], ["Si", "4c", 0, 0.7497, 0.25]], "relaxed_in": "r²SCAN", "starting_structure": "a measured one from the Crystallography Open Database"}, "ground_state": {"method": "r²SCAN", "program": "dft", "energy_above_hull_meV_per_atom": 0, "magnetic_order": "none"}, "notes_on_the_results": {"notes": ["Its heat of solution on Si1 is 0.07 eV, counted from hcp Zn (space group P6_3/mmc). That is for the growth of the host that favours the solute most, with a chemical potential, counted from the element at 0 K, of −0.01 eV for Si, in equilibrium with solid ZrSi from the Materials Project. It would be 0.12 eV on Si2 and 2.26 eV on Zr, in the growth that favours each. None of the compounds of Zn that were calculated would form first in that growth, so the heat at saturation is the same. The higher that is, the less dissolves.", "Relaxing moves the nearest atoms: 2 Si by 0.07 Å inwards on average; 4 Zr by 0.05 Å outwards on average. By the cell's stress and the host's bulk modulus, each atom of Zn would swell the crystal by 1.2 Å³, or 7% of a mean atom's volume. No moment was put on the solute."]}, "run_times": {"this_property": ["Choice of a supercell: 2 s on 16 vCPUs (Intel Xeon).", "r²SCAN single point, 3 runs (6 atoms, 1,728 k-points): 17 to 21 s each on 4 vCPUs (AMD EPYC), summing to 55 s.", "r²SCAN single point, 6 runs (54 atoms): from 28 s (16 k-points, spin-polarised) to 2.6 min (192 k-points) on 16 vCPUs, summing to 7.0 min.", "r²SCAN relaxation in a fixed cell, 6 runs (54 atoms, 16 k-points): from 24 s to 32 s (both of those: 4 steps) on 16 vCPUs (AMD EPYC), summing to 2.7 min.", "Together these used 2.7 vCPU-hours.", "Its runs, timed or not, include those on the perfect crystal, but not any shared ones behind its elements' energies and its competing phases."]}}